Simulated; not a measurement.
{"formula": "LiCuVO4", "space_group": "Imma", "property": "the electronic and static permittivities, Born charges and optical vibrations at Γ", "method": {"name": "the dielectric response, starting from the crystal as relaxed in revPBE+D3", "program": "our DFT code", "run_in": "revPBE+D3", "as_run": ["Our DFT code calculated the response to a field and the vibrations at Γ by perturbation theory in revPBE+D3, for the relaxed crystal, in its magnetic order and averaged over that order's domains."], "by_quantity": ["birefringence: revPBE+D3, of the electrons alone, at long wavelengths; in size", "refractive index: revPBE+D3, of the electrons alone, at long wavelengths"], "in_general": "Perturbation theory gives the electronic permittivity and, except in most magnets, the Born charges. Where it can't take the ground state's functional, another stands in. Harmonic vibrations give the ions' part. Against measurements, r²SCAN's electronic permittivity was typically 5% off (HSE06's 2%), at worst 31% high or 66% low, and the top frequency 3%. Across 120 crystals, r²SCAN's static permittivity was typically 4% off below 20, and 21% above. Our DFT code gives the electrons' response and force constants. A repeat uses VASP. Our own scripts take slopes where runs give only forces or Berry phases, impose symmetry and sum rules, find the modes, and apply Gonze and Lee's formulas.", "caveats": ["In our tests r²SCAN's ε∞ was 7% above measurement in GaAs, but 29% in Cu₂O, whose band edge has d states."]}, "notes": ["Our DFT code calculated the response to a field and the vibrations at Γ by perturbation theory in revPBE+D3, for the relaxed crystal, in its magnetic order and averaged over that order's domains."], "caution": "Some of these results are doubtful; see the notes after them.", "structure": {"cell": {"a": 5.664, "b": 5.757, "c": 8.731}, "sites": [["Li", "4c", 0.25, 0.25, 0.25], ["Cu", "4a", 0, 0, 0], ["V", "4e", 0, 0.25, 0.6159], ["O", "8h", 0, 0.0128, 0.7272], ["O", "8i", 0.2373, 0.25, 0.0017]], "relaxed_in": "revPBE+D3", "starting_structure": "a measured one from the Crystallography Open Database"}, "values": {"electronic_permittivity": 6.94, "static_permittivity": 14.1, "refractive_index": 2.635, "birefringence": 0.601, "lowest_optical_vibration_at_Γ_in_cm⁻¹": 104, "highest_vibration_at_Γ_without_the_longitudinal_shift_in_cm⁻¹": 864, "highest_vibration_at_Γ_with_the_longitudinal_shift_in_cm⁻¹": 899}, "notes_on_the_results": {"notes": ["Electronic permittivity ε∞, with the ions held: 7.54 along a, 8.18 along b and 5.10 along c, with a mean of 6.94. Well below the gap and above the vibrations, the mean gives a refractive index of 2.635, and the birefringence is 0.601. In revPBE+D3, whose gaps are usually too narrow, the least direct gap is only 0.50 eV, so the index and the figures that follow from it may be too large. In our tests r²SCAN's ε∞ was 7% above measurement in GaAs, but 29% in Cu₂O, whose band edge has d states.", "Born charges in e, as means over directions: Li +1.35 (principal values +0.89, +1.50 and +1.66), Cu +2.05 (principal values +1.25, +2.27 and +2.63), V +3.94 (principal values +3.21, +3.30 and +5.31), O1 −1.61 (principal values −2.97, −0.95 and −0.92), O2 −2.06 (principal values −4.04, −1.33 and −0.81).", "Static permittivity, with the ions free and the cell held: 14.2 along a, 13.9 along b and 14.1 along c, with a mean of 14.1. Of the 7.12 that the ions add to the mean, 1.49 comes from the vibration at 605 cm⁻¹ (kinetic energy 68% O and 31% V), 1.41 from that at 145 cm⁻¹ (62% Cu, 19% O and 17% V) and 1.21 from that at 292 cm⁻¹ (75% Li and 15% O). The polar vibrations' mean frequency, weighted by what each adds and taken over inverse squares, is 252 cm⁻¹.", "Optical vibrations at Γ, without the longitudinal shift, run from 104 to 864 cm⁻¹, and number 39. The lowest one's kinetic energy is 97% Cu, and the highest one's 86% O and 14% V. With the field that a long polar wave brings, the highest frequency in any direction is 899 cm⁻¹, and that vibration's kinetic energy is 67% O and 33% V."], "on_the_method": {"caveats": ["In revPBE+D3, whose gaps are usually too narrow, the least direct gap is only 0.50 eV, so the index and the figures that follow from it may be too large."]}}, "run_times": {"this_calculation": ["Our DFT code, revPBE+D3 DFPT Γ-point phonons, permittivity and Born charges with their ground state (28 atoms, 160 k-points, 320-point k-mesh for the field's response in a reduced basis, spin-polarised): 43 min on 32 vCPUs (AMD EPYC)."]}}